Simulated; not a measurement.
{"formula": "AmTeO5", "space_group": "P-1", "property": "magnetic ground state among collinear orders", "method": {"name": "r²SCAN", "program": "dft", "known_error": "On compounds of Ce, Yb and the actinides in our tests, it told rightly whether a magnet has a net moment or is an antiferromagnet in 29 of 41, and gave moments to 30 of 43 that have no magnetic order."}, "notes": ["The moments are spins alone, and a site's is that within a sphere whose radius is about 0.4 of its atom's shortest bond.", "A label such as O2 counts that element's sites, in the structure's order.", "The values with spin–orbit coupling rest on a further run, with no atom moved and the spins started along c. All the others leave it out.", "Nearly all the compounds of Am from which the hull is built are copies of like elements' compounds, so a missing competing phase is likelier than usual.", "A partly filled 5f shell has several states in r²SCAN, and a calculation can end in one that is up to 0.1 eV per atom above the lowest, with another gap and another ranking of the magnetic orders. An order of the 5f electrons can distort a crystal far more here than it really does: in our tests it strained a cubic one by 3.5%. In our tests against measurement, r²SCAN bound trivalent americium too weakly, by about 0.8 eV for each Am atom, and tetravalent by 0.4. So it can make americium divalent where it really isn't.", "The moments on americium are the spins alone, without the orbital moment, which opposes the spin and is usually as large or larger. The real moments on americium, and their order, may be quite different, or they may vanish.", "r²SCAN puts the filled 5f levels of americium too high and the empty ones too low, so the real gap may be much wider than r²SCAN's, as it was by 1.5 to 2 eV in our tests of three dioxides."], "caution": "Some of these results are doubtful; see the notes after them.", "values": {"magnetic_order": "antiferromagnetic", "kind_of_order_is_decided_in_this_method": false, "net_moment_μB_per_formula_unit": 0.0, "site_moments_μB": {"Am": [4.49, -4.49], "O2": [0.05, -0.05], "O4": [0.06, -0.06]}, "with_spin_orbit": {"sizes_of_spin_moments_μB": {"Am": 4.29}}, "without_it_on_the_same_k_points": {"sizes_of_spin_moments_μB": {"Am": 4.49}}, "list_of_orders_from_another_structure_or_filling": [{"order": "parallel spins", "energy_meV_per_magnetic_atom": 0}, {"order": "the ground state's order (spins opposed in half of the Am–Am pairs at 3.85 Å, half at 5.20 Å and half at 5.74 Å)", "energy_meV_per_magnetic_atom": 1.2}, {"order": "spins opposed in half of the Am–Am pairs at 3.85 Å, none at 5.20 Å and none at 5.74 Å", "energy_meV_per_magnetic_atom": 2.2}, {"order": "spins opposed in half of the Am–Am pairs at 3.85 Å, none at 5.20 Å and all at 5.74 Å", "energy_meV_per_magnetic_atom": 4.6}, {"order": "spins opposed in all of the Am–Am pairs at 3.85 Å, all at 5.20 Å and all at 5.74 Å", "energy_meV_per_magnetic_atom": 7.4}]}, "structure": {"cell": {"a": 5.358, "b": 5.48, "c": 7.61, "alpha": 69.11, "beta": 69.84, "gamma": 72.71}, "sites": [["Am", "2i", 0.4651, 0.5302, 0.2483], ["Te", "1a", 0, 0, 0], ["Te", "1b", 0, 0, 0.5], ["O", "2i", 0.0578, 0.9081, 0.2596], ["O", "2i", 0.2602, 0.6757, 0.9906], ["O", "2i", 0.2696, 0.6807, 0.5448], ["O", "2i", 0.2762, 0.1993, 0.3697], ["O", "2i", 0.2886, 0.1831, 0.8889]], "relaxed_in": "r²SCAN", "starting_structure": "a guess, made by putting other elements into another crystal's structure, with its cell estimated from like compounds, by learned potentials and a fit to DFT's volumes"}, "ground_state": {"method": "r²SCAN", "program": "dft", "energy_above_hull_meV_per_atom": 17}, "notes_on_the_results": {"notes": ["The lowest orders lie so close that the rougher and the final runs rank them differently, so the kind of order isn't decided.", "By their coarse meshes of k-points, the list's energies can be several meV off.", "The runs in the list of orders had another structure, spin state or filling of the orbitals than the ground state, so their energies don't measure the coupling of its spins.", "The crystal's relaxation began in space group C2/c with 14 atoms in the primitive cell, and didn't keep that symmetry.", "Spins are parallel out to 3.79 Å, and opposed in all of the Am–Am pairs at 3.86 Å and in all at 5.15 Å. The spins form (001) layers 3.4 Å apart, two up and two down.", "This is the lowest state found from 11 collinear starts. The list's distances and energies, per Am, are from rougher runs with fewer k-points, on the structure to which parallel spins first relaxed. With the two compared states relaxed and with the full k-points, this state lies 1.9 meV per Am below parallel spins. The list leaves out further states, from +4.7 up.", "Parallel spins gain 41 meV per Am by a distortion that changes the crystal's symmetry, to which an opposed order led, and the comparison allows for that. Much of that gain may come from another filling of the f orbitals, and not from the atoms' moves."]}}